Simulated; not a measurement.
{"material": "amorphous Y₀.₅Zr₀.₅O₁.₅N₀.₁₇ on GaN", "family": "amorphous insulators on GaN and silicon carbide", "design": {"channel": "GaN", "host": "Zr", "guest": "Y", "share": 0.5, "nitrogen": 0.1}, "what": "one cell of amorphous Y₀.₅Zr₀.₅O₁.₅N₀.₁₇", "formula": "Y18Zr18N6O54", "method": "Quenched from the melt with the learned potential PET-MAD, which also gave the vibrations, and relaxed with its cell in r²SCAN (our DFT code). The gap with vibrations is from one snapshot, so its difference from the gap at rest is noisy. A gap is at Γ. It passes over one filled level for every 20 anions, and up to as many empty ones that are spread over fewer than ten atoms. The optical permittivity is from r²SCAN in VASP.", "check_against_measurements": {"summary": "Barriers for holes were compared with 18 photoemission values from three groups, mostly of simple oxides on GaN. A change of insulator within one group's values was 0.63 eV off, against 1.03 eV for predicting no change, but among the metal oxides alone it was hardly better than predicting no change. Barriers for electrons failed the same check (1.6 eV off, no better than no change), and oxynitrides, the interface's own dipole and the other properties are unchecked.", "properties": {"barrier for holes": {"bar": "missed, with an error in a change of 0.63 eV, where 0.5 was allowed and predicting no change gives 1.03", "least_change_taken_as_resolved": "0.65 eV"}}, "failed": {"barrier for electrons": "an error in a change of 1.63 eV, against a bar of 0.50 and 1.60 for predicting no change"}}, "known_limit": "Against 12 measured cases on GaN and SiC, ten of this method's conduction edges were within about 0.8 eV, as often high as low. MgO's was about 3 eV too low, and that of an oxide of Al and Ti 1.5 eV too high. So a change in the barrier for electrons between insulators was no better than predicting none.", "caveats": ["By our own rule, a cell is partly crystallised if its cations' strongest Bragg peak is over half a perfect crystal's. Glassy ones have 0.15 to 0.4 of it, and some lie between.", "The hybrid's gaps of these glasses can miss those of real films by about 2 eV either way. Silica's is 9.9 eV against a measured 8.9 (Afanas'ev and Stesmans, 2000), and MgO's barriers on GaN are 2.3 eV for holes and 0.1 for electrons, against a measured 1.2 and 2.8 (Supardan and colleagues, 2019)."], "quench_ps": 14.1, "partly_crystallised": false, "density_g_cm3": 5.023, "optical_permittivity_zz": 4.287, "gap_ev": {"r2scan": 3.689, "hse06": 4.57, "dielectric_dependent_pbe0": 5.18, "dielectric_dependent_pbe0_with_vibrations": 5.21}, "cations": {"Y": {"anions_around": 6.611, "median_bond_angstrom": 2.325}, "Zr": {"anions_around": 5.833, "median_bond_angstrom": 2.1}}, "largest_force_left_ev_angstrom": 0.031, "structure_from_learned_potential": {"lattice_angstrom": [[11.19, 0.0, 0.0], [0.0, 11.19, 0.0], [0.0, 0.0, 11.19]], "sites_fractional": [["Zr", 0.3717, 0.4183, 0.703], ["Y", 0.7997, 0.571, 0.9779], ["O", 0.4884, 0.4836, 0.1365], ["Y", 0.3832, 0.1324, 0.2955], ["O", 0.282, 0.2653, 0.6499], ["N", 0.3122, 0.0139, 0.6601], ["O", 0.2691, 0.1687, 0.8879], ["Y", 0.0538, 0.4039, 0.8401], ["O", 0.7065, 0.6471, 0.6532], ["Zr", 0.53, 0.6231, 0.2337], ["O", 0.5134, 0.1263, 0.7707], ["O", 0.7331, 0.4272, 0.2976], ["Y", 0.1466, 0.3526, 0.4972], ["O", 0.0706, 0.998, 0.8722], ["O", 0.7327, 0.3852, 0.9958], ["O", 0.0304, 0.846, 0.4809], ["O", 0.5791, 0.5803, 0.4202], ["O", 0.4443, 0.7802, 0.8643], ["O", 0.5032, 0.3089, 0.3206], ["O", 0.896, 0.5133, 0.8093], ["Y", 0.6226, 0.3391, 0.1656], ["O", 0.0038, 0.2068, 0.1632], ["Zr", 0.8911, 0.0881, 0.8269], ["O", 0.3045, 0.9749, 0.0383], ["Zr", 0.5548, 0.7156, 0.73], ["O", 0.2487, 0.4788, 0.0777], ["Zr", 0.9085, 0.1504, 0.3066], ["O", 0.9607, 0.3013, 0.4128], ["O", 0.6776, 0.6673, 0.1206], ["Zr", 0.5841, 0.7953, 0.0048], ["Y", 0.0762, 0.5967, 0.1386], ["Zr", 0.9161, 0.8905, 0.6152], ["Zr", 0.359, 0.9049, 0.5158], ["Zr", 0.8896, 0.2813, 0.0426], ["N", 0.0021, 0.2247, 0.9104], ["O", 0.5515, 0.9681, 0.9617], ["O", 0.9676, 0.4528, 0.0325], ["Zr", 0.879, 0.2481, 0.5779], ["O", 0.9084, 0.6403, 0.243], ["O", 0.7587, 0.8902, 0.5358], ["O", 0.4905, 0.0601, 0.4767], ["Y", 0.1453, 0.1092, 0.043], ["Y", 0.622, 0.3831, 0.4565], ["Zr", 0.651, 0.0667, 0.078], ["N", 0.2882, 0.9526, 0.3448], ["O", 0.4507, 0.5836, 0.6868], ["O", 0.9732, 0.7353, 0.7018], ["Y", 0.3578, 0.3109, 0.9867], ["O", 0.2724, 0.2655, 0.3876], ["O", 0.2901, 0.2283, 0.1455], ["O", 0.8515, 0.6561, 0.4729], ["O", 0.5168, 0.3272, 0.6175], ["O", 0.0265, 0.5195, 0.5523], ["Zr", 0.2545, 0.8364, 0.1341], ["Zr", 0.8831, 0.5803, 0.6445], ["Zr", 0.8189, 0.7921, 0.1972], ["N", 0.182, 0.7259, 0.0044], ["O", 0.1011, 0.9522, 0.155], ["O", 0.7996, 0.4131, 0.5602], ["O", 0.7707, 0.1413, 0.9515], ["O", 0.7848, 0.2095, 0.7274], ["Y", 0.9008, 0.4874, 0.3694], ["Zr", 0.1073, 0.9359, 0.3379], ["Y", 0.304, 0.4145, 0.2605], ["Y", 0.6672, 0.0009, 0.3911], ["O", 0.8523, 0.9626, 0.2824], ["O", 0.6645, 0.7953, 0.3144], ["O", 0.1412, 0.7501, 0.2642], ["O", 0.4767, 0.3976, 0.8536], ["O", 0.0394, 0.2938, 0.6624], ["N", 0.2716, 0.7468, 0.5245], ["O", 0.3711, 0.601, 0.3208], ["O", 0.7246, 0.8954, 0.0774], ["O", 0.0439, 0.087, 0.3992], ["O", 0.7671, 0.1946, 0.1753], ["Y", 0.3881, 0.9947, 0.8625], ["Y", 0.3271, 0.6084, 0.9553], ["Y", 0.1538, 0.127, 0.7278], ["Zr", 0.3984, 0.6287, 0.504], ["O", 0.7718, 0.1621, 0.4471], ["O", 0.8584, 0.9145, 0.7978], ["O", 0.5408, 0.2149, 0.0241], ["O", 0.6649, 0.6942, 0.8828], ["N", 0.5167, 0.7901, 0.5616], ["O", 0.9643, 0.0667, 0.647], ["Y", 0.6308, 0.2702, 0.8456], ["Y", 0.1137, 0.6664, 0.4454], ["O", 0.9121, 0.7305, 0.0324], ["Y", 0.0164, 0.811, 0.8917], ["O", 0.294, 0.4839, 0.5422], ["Zr", 0.6843, 0.7243, 0.4828], ["Zr", 0.4319, 0.1566, 0.6186], ["O", 0.5642, 0.0533, 0.2329], ["O", 0.117, 0.4933, 0.3197], ["O", 0.2435, 0.464, 0.8294], ["O", 0.4372, 0.7375, 0.1126]]}, "structure_after_r2scan": {"lattice_angstrom": [[11.103, 0.186, -0.329], [0.186, 11.177, -0.214], [-0.329, -0.214, 11.179]], "sites_fractional": [["Zr", 0.3627, 0.4288, 0.6993], ["Y", 0.7989, 0.5679, 0.9804], ["O", 0.4784, 0.4821, 0.1181], ["Y", 0.389, 0.1282, 0.2924], ["O", 0.2785, 0.2712, 0.6492], ["N", 0.3086, 0.0167, 0.6511], ["O", 0.264, 0.1613, 0.8852], ["Y", 0.0725, 0.415, 0.8834], ["O", 0.7166, 0.6559, 0.6642], ["Zr", 0.5464, 0.6077, 0.2392], ["O", 0.5071, 0.1252, 0.7748], ["O", 0.7, 0.4724, 0.2849], ["Y", 0.1404, 0.3499, 0.4878], ["O", 0.0713, 0.9929, 0.8726], ["O", 0.7286, 0.3839, 0.9916], ["O", 0.024, 0.8523, 0.4746], ["O", 0.5759, 0.5852, 0.4347], ["O", 0.4392, 0.7713, 0.8654], ["O", 0.5037, 0.3153, 0.3143], ["O", 0.9183, 0.5284, 0.8228], ["Y", 0.6186, 0.3381, 0.1618], ["O", 0.0056, 0.1958, 0.1632], ["Zr", 0.894, 0.0866, 0.8235], ["O", 0.3065, 0.9663, 0.0373], ["Zr", 0.5547, 0.7103, 0.7343], ["O", 0.2269, 0.4556, 0.0523], ["Zr", 0.9137, 0.1482, 0.3053], ["O", 0.9492, 0.3061, 0.4041], ["O", 0.6825, 0.6648, 0.1237], ["Zr", 0.5771, 0.7917, 0.012], ["Y", 0.075, 0.604, 0.1446], ["Zr", 0.9196, 0.8839, 0.6141], ["Zr", 0.3661, 0.9053, 0.5112], ["Zr", 0.8895, 0.2787, 0.043], ["N", 0.0024, 0.228, 0.9105], ["O", 0.5497, 0.9641, 0.9596], ["O", 0.9611, 0.4494, 0.0514], ["Zr", 0.8751, 0.2503, 0.58], ["O", 0.9217, 0.6491, 0.2671], ["O", 0.7539, 0.8988, 0.5403], ["O", 0.4934, 0.0634, 0.4754], ["Y", 0.1467, 0.1031, 0.042], ["Y", 0.6104, 0.3871, 0.4663], ["Zr", 0.6587, 0.0638, 0.0727], ["N", 0.3012, 0.9481, 0.332], ["O", 0.4671, 0.5722, 0.6703], ["O", 0.9884, 0.7336, 0.7024], ["Y", 0.3638, 0.2971, 0.9831], ["O", 0.2801, 0.2657, 0.3861], ["O", 0.2952, 0.2246, 0.1412], ["O", 0.8515, 0.6657, 0.487], ["O", 0.5179, 0.3226, 0.621], ["O", 0.0211, 0.5162, 0.5408], ["Zr", 0.2634, 0.8352, 0.1403], ["Zr", 0.8922, 0.5794, 0.651], ["Zr", 0.8178, 0.79, 0.2066], ["N", 0.1838, 0.7174, 0.0138], ["O", 0.1033, 0.952, 0.1583], ["O", 0.795, 0.4197, 0.5579], ["O", 0.7737, 0.1356, 0.949], ["O", 0.7831, 0.2163, 0.7243], ["Y", 0.8858, 0.4921, 0.3693], ["Zr", 0.1186, 0.9315, 0.3404], ["Y", 0.2983, 0.4063, 0.2556], ["Y", 0.6715, 0.006, 0.3903], ["O", 0.8486, 0.965, 0.285], ["O", 0.6647, 0.7913, 0.3209], ["O", 0.1459, 0.7504, 0.2674], ["O", 0.4652, 0.4, 0.8562], ["O", 0.0388, 0.2928, 0.6524], ["N", 0.2673, 0.757, 0.5047], ["O", 0.3787, 0.5896, 0.3113], ["O", 0.7258, 0.8898, 0.0792], ["O", 0.0569, 0.091, 0.4031], ["O", 0.7704, 0.204, 0.1744], ["Y", 0.3821, 0.9875, 0.8577], ["Y", 0.3344, 0.5938, 0.9701], ["Y", 0.1488, 0.1316, 0.7191], ["Zr", 0.3928, 0.6283, 0.4953], ["O", 0.7703, 0.1688, 0.4403], ["O", 0.8603, 0.9129, 0.7958], ["O", 0.545, 0.2123, 0.0169], ["O", 0.6627, 0.6899, 0.8908], ["N", 0.5139, 0.7914, 0.5709], ["O", 0.959, 0.0644, 0.6461], ["Y", 0.6274, 0.2713, 0.8397], ["Y", 0.1001, 0.6659, 0.4432], ["O", 0.9167, 0.7231, 0.0464], ["Y", 0.015, 0.8057, 0.9002], ["O", 0.2845, 0.4928, 0.5337], ["Zr", 0.6802, 0.7325, 0.4944], ["Zr", 0.4276, 0.1578, 0.6186], ["O", 0.5716, 0.0611, 0.2249], ["O", 0.1189, 0.488, 0.3152], ["O", 0.2379, 0.4897, 0.8117], ["O", 0.4427, 0.7334, 0.1196]]}, "run_times": ["r²SCAN and HSE06 on the channel's crystal in our DFT code (4 atoms): 11 s on 16 vCPUs (Intel Xeon).", "melt, quench and vibrations of the glass with PET-MAD, 6 runs (96 atoms): 1,442 to 2,959 s each on 4 vCPUs (AMD EPYC).", "r²SCAN relaxation of the glass in our DFT code, 6 runs (96 atoms): 143 to 380 s each on 16 vCPUs (AMD EPYC, Intel Xeon).", "levels of the glass in our DFT code, once with HSE06 and twice with dielectric-dependent PBE0, 6 runs (96 atoms): 178 to 672 s each on 16 vCPUs (AMD EPYC, Intel Xeon).", "melt and quench of the insulator on the channel with PET-MAD, 10 runs (283 atoms): 654 to 1,534 s each on 16 vCPUs (AMD EPYC, Intel Xeon).", "r²SCAN relaxation of the stack in our DFT code, 10 runs (373 atoms): 397 to 1,052 s each on 16 vCPUs (AMD EPYC, Intel Xeon)."]}